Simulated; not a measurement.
{"formula": "MgTiRhPt", "space_group": "F-43m", "property": "plasma frequency and Fermi velocity", "method": {"name": "r²SCAN", "program": "The DFT code and BoltzTraP2 26.3.1", "known_error": "In our tests on 28 metals, its plasma frequencies missed the measured ones by 13% in the median and were mostly too high, most of all in the magnets Fe and FeSn, at 1.7 and 2.6 times the measured."}, "notes": ["BoltzTraP2 interpolated the bands from 120 irreducible k-points. The sums over the Fermi surface are at 300 K, without spin–orbit coupling. The plasma frequency is Drude's, unscreened. All electrons are taken to have one mean free path λ, which isn't calculated. Correlations that make electrons heavier are left out."], "values": {"plasma_frequency_eV": 4.74, "rms_fermi_velocity_1e5_m_per_s": 4.22, "resistivity_times_mean_free_path_1e-16_ohm_m2": 9.73}, "structure": {"cell": {"a": 6.218}, "sites": [["Mg", "4a", 0, 0, 0], ["Ti", "4b", 0.5, 0.5, 0.5], ["Rh", "4c", 0.25, 0.25, 0.25], ["Pt", "4d", 0.75, 0.75, 0.75]], "relaxed_in": "r²SCAN", "starting_structure": "a calculated one from the Alexandria database"}, "ground_state": {"method": "r²SCAN", "program": "dft", "energy_above_hull_meV_per_atom": 44, "magnetic_order": "none"}, "notes_on_the_results": {"notes": ["On their own k-mesh, these sums have 0.73 states per eV and atom at the Fermi level."]}, "run_times": {"this_property": ["r²SCAN single point with band energies, 3 runs (4 atoms, 9×9×9 k-mesh): from 8 s (bands at 56 k-points) to 20 s (bands at 320 k-points) on 4 vCPUs (AMD EPYC), summing to 40 s.", "BoltzTraP2, band interpolation and Boltzmann transport, 2 runs (4 atoms, 5 bands): 5 s (56 irreducible k-points) and 5 s (120 irreducible k-points) on 4 vCPUs (Intel Xeon).", "Together these used 3.3 vCPU-minutes."]}}